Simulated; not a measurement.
{"formula": "In4GeS4", "space_group": "Pa-3", "property": "thermal expansion", "method": {"name": "the quasi-harmonic approximation to first order (Grüneisen's relation), by finite displacements in r²SCAN", "program": "The DFT code for the forces and stresses, with our own scripts for the phonons and their sums", "known_error": "In our test of r²SCAN on 31 insulators without moments, mostly simple and all bonded in three dimensions, the mean coefficient near 300 K was typically 9% from the measured one, and nine in ten were within 20%."}, "notes": ["The phonons are frozen waves at one special wavevector, in a supercell of 144 atoms, with the crystal pulled and pushed by up to 0.8%.", "The modes and the stiffness are kept as at 0 K, so above 300 K a real crystal's coefficient usually rises further than these do.", "The full quasi-harmonic approximation, which lets the crystal soften as it swells and here, as a simplification, takes each frequency as a straight line in the strain, tends to overshoot in insulators.", "The listed modes are at the volume of 0 K, and their Grüneisen parameters are for pressure from all sides. A single mode's is less sure than a group's, above all at a low frequency.", "Left out are defects, melting and other changes of phase, and any anharmonicity beyond the modes' shift with strain.", "A mean coefficient is over the directions, and at one temperature unless a range is named. The bulk moduli are Reuss's bound. Those at 0 and 300 K are the static lattice's at those temperatures' volumes, so they have only the softening that comes from swelling. The modes are grouped by frequency, and their Grüneisen parameters are weighted by heat capacity. Those, the thermal pressures and any compliances are at the volume of 0 K with zero-point motion, and the mean coefficient is the thermal pressure over three times the modulus there.", "The remaining notes are on the crystal's structure and ground state.", "The gap in r²SCAN is typically 20 to 30% too narrow, by our tests."], "structure": {"cell": {"a": 12.304}, "sites": [["In", "8c", 0.2237, 0.2237, 0.2237], ["In", "24d", 0.0355, 0.5603, 0.7256], ["Ge", "8c", 0.1009, 0.1009, 0.1009], ["S", "8c", 0.4234, 0.4234, 0.4234], ["S", "24d", 0.0771, 0.7464, 0.1691]], "relaxed_in": "r²SCAN", "starting_structure": "a measured one from the Crystallography Open Database"}, "values": {"mean_linear_expansion_at_300_K_1e-6_per_K": 6.8, "mean_linear_expansion_by_temperature_1e-6_per_K": {"100 K": 3.4, "200 K": 6.0, "300 K": 6.8, "400 K": 7.1, "500 K": 7.2, "700 K": 7.4, "1000 K": 7.5, "1300 K": 7.5}, "mean_linear_expansion_from_300_to_1000_K_1e-6_per_K": 7.3, "fully_quasi_harmonic_expansion_at_300_K_1e-6_per_K": 7.0, "mean_gruneisen_parameter_at_300_K": 0.44, "mean_frequency_by_third_of_the_modes_cm-1": {"lowest": 66, "middle": 185, "highest": 285}, "gruneisen_parameter_by_third_of_the_modes": {"lowest": 0.1, "middle": 0.8, "highest": 0.5}, "part_of_mean_expansion_by_third_of_the_modes_1e-6_per_K": {"lowest": 0.3, "middle": 4.0, "highest": 2.4}, "thermal_pressure_at_300_K_MPa_per_K": 0.66, "zero_point_swelling_percent_of_volume": 0.37, "volume_at_300_K_Å3_per_atom": 26.07, "density_at_300_K_g_per_cm3": 4.67, "static_bulk_modulus_GPa": 33, "bulk_modulus_at_0_K_GPa": 32, "bulk_modulus_at_300_K_GPa": 32, "heat_capacity_at_constant_pressure_at_300_K_J_per_K_mol_atoms": 23.2, "specific_heat_at_300_K_J_per_g_K": 0.316, "calculated_wavevectors": [{"at": "M", "modes_as_cm-1_and_gruneisen_parameter": [[32, -0.5], [32, -0.5], [32, -0.5], [32, -0.5], [39, 0.3], [39, 0.3], [39, 0.3], [39, 0.3], [50, 0.0], [50, 0.0], [50, 0.0], [50, 0.0], [52, 0.3], [52, 0.3], [52, 0.3], [52, 0.3], [55, 0.1], [55, 0.1], [55, 0.1], [55, 0.1], [56, -0.2], [56, -0.2], [56, -0.2], [56, -0.2], [60, 0.0], [60, 0.0], [60, 0.0], [60, 0.0], [62, -0.2], [62, -0.2], [62, -0.2], [62, -0.2], [64, -0.1], [64, -0.1], [64, -0.1], [64, -0.1], [66, 0.1], [66, 0.1], [66, 0.1], [66, 0.1], [70, 0.1], [70, 0.1], [70, 0.1], [70, 0.1], [71, 0.0], [71, 0.0], [71, 0.0], [71, 0.0], [74, 0.2], [74, 0.2], [74, 0.2], [74, 0.2], [77, 0.1], [77, 0.1], [77, 0.1], [77, 0.1], [83, 0.2], [83, 0.2], [83, 0.2], [83, 0.2], [85, 0.1], [85, 0.1], [85, 0.1], [85, 0.1], [93, 0.3], [93, 0.3], [93, 0.3], [93, 0.3], [97, 0.2], [97, 0.2], [97, 0.2], [97, 0.2], [101, 0.3], [101, 0.3], [101, 0.3], [101, 0.3], [103, 0.2], [103, 0.2], [103, 0.2], [103, 0.2], [106, 0.1], [106, 0.1], [106, 0.1], [106, 0.1], [115, 0.7], [115, 0.7], [115, 0.7], [115, 0.7], [132, 0.8], [132, 0.8], [132, 0.8], [132, 0.8], [139, 0.8], [139, 0.8], [139, 0.8], [139, 0.8], [194, 1.02], [194, 1.02], [194, 1.02], [194, 1.02], [198, 0.99], [198, 0.99], [198, 0.99], [198, 0.99], [206, 0.96], [206, 0.96], [206, 0.96], [206, 0.96], [209, 0.91], [209, 0.91], [209, 0.91], [209, 0.91], [211, 0.94], [211, 0.94], [211, 0.94], [211, 0.94], [212, 0.92], [212, 0.92], [212, 0.92], [212, 0.92], [223, 0.9], [223, 0.9], [223, 0.9], [223, 0.9], [231, 0.96], [231, 0.96], [231, 0.96], [231, 0.96], [233, 0.9], [233, 0.9], [233, 0.9], [233, 0.9], [236, 0.85], [236, 0.85], [236, 0.85], [236, 0.85], [238, 0.86], [238, 0.86], [238, 0.86], [238, 0.86], [241, 0.97], [241, 0.97], [241, 0.97], [241, 0.97], [246, 0.81], [246, 0.81], [246, 0.81], [246, 0.81], [258, 0.55], [258, 0.55], [258, 0.55], [258, 0.55], [260, 0.59], [260, 0.59], [260, 0.59], [260, 0.59], [263, 0.45], [263, 0.45], [263, 0.45], [263, 0.45], [266, 0.65], [266, 0.65], [266, 0.65], [266, 0.65], [271, 0.35], [271, 0.35], [271, 0.35], [271, 0.35], [274, 0.32], [274, 0.32], [274, 0.32], [274, 0.32], [276, 0.27], [276, 0.27], [276, 0.27], [276, 0.27], [277, 0.29], [277, 0.29], [277, 0.29], [277, 0.29], [281, 0.53], [281, 0.53], [281, 0.53], [281, 0.53], [287, 0.5], [287, 0.5], [287, 0.5], [287, 0.5], [292, 0.31], [292, 0.31], [292, 0.31], [292, 0.31], [296, 0.43], [296, 0.43], [296, 0.43], [296, 0.43], [300, 0.41], [300, 0.41], [300, 0.41], [300, 0.41], [314, 0.76], [314, 0.76], [314, 0.76], [314, 0.76], [317, 0.79], [317, 0.79], [317, 0.79], [317, 0.79], [323, 0.68], [323, 0.68], [323, 0.68], [323, 0.68], [328, 0.7], [328, 0.7], [328, 0.7], [328, 0.7]]}]}, "measured": ["Measured: volume 24.75 Å³/atom (diffraction)."], "ground_state": {"method": "r²SCAN", "program": "dft", "energy_above_hull_meV_per_atom": 0, "magnetic_order": "none"}, "notes_on_the_results": {"notes": ["As a check, another set that samples the zone more coarsely (one special wavevector, in a supercell of 144 atoms) gives a mean coefficient of 6.7 × 10⁻⁶/K and a mean Grüneisen parameter of 0.44, both at 300 K. Both sets were chosen by the learned potentials PET-OMAD and PET-MAD, which give 7.1 and 5.4 × 10⁻⁶/K for the mean coefficient at 300 K, on structures that the potentials relaxed and DFT didn't.", "In the coarser set of wavevectors, the Grüneisen parameters of the groups of modes differ by up to 0.01, and their mean frequencies by up to 1%.", "Modes with a negative Grüneisen parameter cancel 4% of what the rest adds to the mean coefficient. In the coarser set that share is 6%.", "In DFT the crystal has no imaginary mode at the wavevectors that were calculated for these numbers, near the volume that zero-point motion gives it. It is stable throughout the zone in the learned potentials PET-OMAD, PET-MAD and PET-OMat, on structures that the potentials relaxed and DFT didn't.", "A separate calculation of its harmonic spectrum, by frozen waves, found no imaginary mode at its own wavevectors."]}, "run_times": {"this_property": ["The learned potential PET-OMAD, relaxation, and quasi-harmonic phonons in supercells (72-atom unit cell): 2.0 min on 16 vCPUs (AMD EPYC).", "The learned potential PET-MAD, relaxation, and quasi-harmonic phonons in supercells (72-atom unit cell): 2.5 min on 16 vCPUs (AMD EPYC).", "The learned potential PET-OMat, relaxation, and quasi-harmonic phonons in supercells (72-atom unit cell): 2.2 min on 16 vCPUs (AMD EPYC).", "r²SCAN single point, 96 runs: from 10 s (72 atoms, 3×3×3 k-mesh) to 9.5 min (144 atoms, 8 k-points) on 16 vCPUs, summing to 4.0 h.", "Together these used 65 vCPU-hours."]}}